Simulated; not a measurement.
{"formula": "TaIrGa", "space_group": "P-62m", "property": "phonon-limited electrical resistivity", "method": {"name": "Harmonic phonons and their coupling to the electrons by linear response in r²SCAN, without spin–orbit coupling, and then the Boltzmann equation, whose result our own script scales to the converged plasma energy", "program": "dft", "known_error": "In our tests it gave 0.35 to 1.6 times the measured resistivities of 37 compounds, and typically 0.85 times."}, "notes": ["The mesh of phonons stands for a supercell 12 Å wide. The electrons' smearing of 0.4 eV, with which the phonons were calculated, can hide a weak charge-density wave. For the sums over the Fermi surface, the phonons and their coupling were interpolated onto a much denser mesh.", "The resistivity that is given without an axis is the inverse of the conductivity's mean over directions, the mean free path is a mean too, and the plasma energy a root mean square.", "Spin–orbit coupling is left out, which may matter with Ta and Ir.", "In our tests on 20 superconductors, λ in r²SCAN was typically 1.5 times the value inferred from experiment."], "values": {"resistivity_300K_microohm_cm": 66, "resistivity_by_axis_300K_microohm_cm": {"a": 92, "c": 42}, "resistivity_rise_300K_percent_per_K": 0.35, "resistivity_77K_microohm_cm": 11, "resistivity_of_8nm_wire_along_best_of_three_axes_300K_microohm_cm": 47, "current_weighted_mean_free_path_300K_nm": 4.3, "drude_lifetime_300K_fs": 7.2, "electronic_thermal_conductivity_by_wiedemann_franz_300K_W_per_m_K": 11, "plasma_energy_eV": 3.2, "plasma_energy_by_axis_eV": {"a": 2.3, "c": 4.5}, "root_mean_square_fermi_speed_1e6_m_per_s": 0.42, "states_of_both_spins_at_fermi_level_per_eV_per_atom": 0.34, "electron_phonon_coupling_lambda": 0.52, "transport_electron_phonon_coupling": 0.61, "phonon_energy_below_which_half_of_the_transport_coupling_lies_meV": 14, "phonon_energy_below_which_half_of_the_resistivity_at_77K_lies_meV": 14}, "structure": {"cell": {"a": 7.414, "c": 2.913}, "sites": [["Ta", "3f", 0.3671, 0, 0], ["Ir", "1a", 0, 0, 0], ["Ir", "2d", "1/3", "2/3", 0.5], ["Ga", "3g", 0.7062, 0, 0.5]], "relaxed_in": "r²SCAN", "starting_structure": "a calculated one from the Open Quantum Materials Database"}, "ground_state": {"method": "r²SCAN", "program": "dft", "energy_above_hull_meV_per_atom": 0, "magnetic_order": "none"}, "notes_on_the_results": {"notes": ["In μΩ cm, the resistivity is 1207 times the transport coupling, λ_tr, over the square of the plasma energy in eV, times 0.97 for how fully 300 K excites the phonons, and times 0.95 for the rest: the current favours the states that scatter least, and the bands change within kT of the Fermi level. The rise with temperature and the value at 77 K are by Ziman's formula, which at 77 K lay 10 to 80% above the full Boltzmann equation in our tests.", "The wire is a square one along c, the best of three directions at right angles, whose walls scatter every electron diffusely. Wires in other directions may differ: in our two tests on cubic metals, they gave up to 7% more in NiAl, and about twice as much in ReO₃.", "The mean free path isn't scaled to the converged plasma energy, and its convergence with the mesh for the Fermi surface wasn't checked. With an eighth of the points on the mesh for the Fermi surface, the resistivity comes out 2% lower, and changes by up to 3% along single directions, and the wire's differs by 3%. The full mesh's density of states is within 3% of the converged one. The phonons' own mesh wasn't refined."]}, "run_times": {"this_property": ["r²SCAN single point, 2 runs (9 atoms): 10 s (72 k-points) and 24 s (833 k-points) on 4 vCPUs (Intel Xeon).", "r²SCAN relaxation (9 atoms, 325 k-points, 3 steps): 16 s on 4 vCPUs (Intel Xeon).", "r²SCAN DFPT electron–phonon coupling with its ground state, Boltzmann resistivity and Eliashberg equations (9 atoms, 432 k-points, 16-point q-mesh, 5,488-point fine k- and q-mesh): 8.0 min on 60 vCPUs (Intel Xeon).", "Together these used 8.1 vCPU-hours."]}}